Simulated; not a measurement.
{"formula": "ThNBr", "space_group": "P4/nmm", "property": "electronic permittivity and Born charges", "method": {"name": "HSE06 perturbation theory, with the ions held, on the structure from r²SCAN+rVV10", "program": "dft", "known_error": "In our tests of HSE06 on 19 crystals without moments, the electronic permittivity was typically 2% from the measured one, and at worst 35% too low."}, "notes": ["The indices and the reflectance, at normal incidence, hold well below the gap and above the vibrations, and the polarisability is by Clausius and Mossotti's relation. A single permittivity is a mean over directions, and the single index and the reflectance follow from the mean electronic permittivity. The principal indices are listed lowest first, and the birefringence is their spread.", "Tensors have x along a and y in the plane of a and b, and a Born tensor is that of the atom at its site's listed position, with a row for each direction of the field.", "The structure's stability wasn't tested in HSE06.", "The values leave out spin–orbit coupling.", "The remaining notes are on the crystal's structure and ground state.", "The gap in r²SCAN+rVV10 is typically 20 to 30% too narrow, by our tests."], "caution": "The crystal's structure or ground state is in some doubt; see the notes after the results.", "structure": {"origin_choice": 2, "cell": {"a": 4.093, "c": 7.585}, "sites": [["Th", "2c", 0.25, 0.25, 0.1514], ["N", "2a", 0.75, 0.25, 0], ["Br", "2c", 0.25, 0.25, 0.6334]], "relaxed_in": "r²SCAN+rVV10", "starting_structure": "a calculated one from the Materials Project"}, "values": {"electronic_permittivity": 5.61, "refractive_index": 2.37, "principal_refractive_indices": [2.26, 2.42, 2.42], "birefringence": 0.16, "reflectance_below_the_gap": 0.165, "electronic_polarisability_Å3_per_formula_unit": 9.19, "electronic_permittivity_tensor": [[5.86, 0, 0], [0, 5.86, 0], [0, 0, 5.11]], "born_charges_e": [{"site": "Th", "mean": 5.35, "tensor": [[5.97, 0, 0], [0, 5.97, 0], [0, 0, 4.1]]}, {"site": "N", "mean": -3.79, "tensor": [[-4.39, 0, 0], [0, -4.39, 0], [0, 0, -2.59]]}, {"site": "Br", "mean": -1.55, "tensor": [[-1.57, 0, 0], [0, -1.57, 0], [0, 0, -1.51]]}]}, "ground_state": {"method": "r²SCAN+rVV10", "program": "dft", "energy_above_hull_meV_per_atom": 0, "magnetic_order": "none"}, "notes_on_the_results": {"notes": ["The remaining notes are on the crystal's structure and ground state.", "The crystal's strongest bonds, judged by their lengths, formed layers before its relaxation, and now form a three-dimensional network."]}, "run_times": {"this_property": ["HSE06 single point (6 atoms, 18 k-points): 7 s on 16 vCPUs (Intel Xeon).", "HSE06 DFPT permittivity and Born charges with their ground state (6 atoms, 18 k-points, further k-points of its own for the field's response): 17 s on 16 vCPUs (AMD EPYC).", "Together these used 6.4 vCPU-minutes."]}}